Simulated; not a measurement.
{"formula": "YCu4Ga8", "space_group": "I4/mmm", "property": "electric field gradients and quadrupole couplings", "method": {"name": "r²SCAN", "program": "dft", "known_error": "In our tests on 74 crystals, 83 quadrupole couplings of various elements lay typically 10% from the measured ones, and within 25% four times in five, though small ones can be far off."}, "notes": ["The gradients are for atoms at rest. Vzz is the tensor's principal value of largest size. A coupling is the size of eQVzz/h, for the isotope's tabulated quadrupole moment Q (Stone, IAEA, INDC(NDS)-0833, 2021). A site's number counts its element's sites in the structure's order."], "caution": "Some of these results are doubtful; see the notes after them.", "structure": {"cell": {"a": 8.72, "c": 5.211}, "sites": [["Y", "2a", 0, 0, 0], ["Cu", "8f", 0.25, 0.25, 0.25], ["Ga", "8i", 0.3468, 0, 0], ["Ga", "8j", 0.2823, 0.5, 0]], "relaxed_in": "r²SCAN", "starting_structure": "a calculated one from the Alexandria database"}, "values": {"sites": {"Y": {"Vzz_1e21_V_per_m2": 1.28, "asymmetry": 0.0}, "Cu": {"Vzz_1e21_V_per_m2": -1.82, "asymmetry": 0.45, "Vzz_axis": "at 79° to its shortest bond (to Ga)", "isotope": "63Cu", "quadrupole_coupling_size_MHz": 9.68, "highest_NQR_line_MHz": 5.0}, "Ga1": {"Vzz_1e21_V_per_m2": 5.7, "asymmetry": 0.24, "isotope": "69Ga", "quadrupole_coupling_size_MHz": 23.6, "highest_NQR_line_MHz": 11.9}, "Ga2": {"Vzz_1e21_V_per_m2": 5.01, "asymmetry": 0.05, "isotope": "69Ga", "quadrupole_coupling_size_MHz": 20.7, "highest_NQR_line_MHz": 10.4}}}, "ground_state": {"method": "r²SCAN", "program": "dft", "energy_above_hull_meV_per_atom": 57, "magnetic_order": "none"}, "notes_on_the_results": {"notes": ["At Cu, a coarser mesh of k-points changes the gradient by 8%.", "By Löwdin's projections, Cu's d orbitals hold 9.71 electrons, and dxy + dx²−y² − (dxz + dyz)/2 − dz² is −0.04, with z along the axis of Vzz. These counts move charge from anions to cations, so they compare only between sites with like neighbours, and to about 0.03 electron. A positive imbalance makes Vzz more positive, but uneven p orbitals, which aren't counted, often outweigh it.", "At Y, Ga1 and Ga2, a coarser mesh of k-points may change the gradient by up to a quarter, or by 0.04 × 10²¹ V/m² where it is small."]}, "run_times": {"this_property": ["r²SCAN single point with electric field gradients (13 atoms, 1,215 k-points): 27 s on 16 vCPUs (Intel Xeon).", "r²SCAN single point with electric field gradients (13 atoms, 500 k-points): 74 s on 4 vCPUs (Intel Xeon).", "r²SCAN single point (13 atoms, 500 k-points): 79 s on 4 vCPUs (Intel Xeon).", "Together these used 17 vCPU-minutes."]}}